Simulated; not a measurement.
{"formula": "La2MnFeO6", "space_group": "P-1", "property": "refractive index and optical absorption", "method": {"name": "r²SCAN+U by independent particles, moved to HSE06's gap, without excitons, local fields, phonons or spin–orbit coupling", "program": "dft", "known_error": "We have no test on magnets, and in our tests on 54 other crystals with direct gaps over 1.2 eV, it missed the refractive index measured below the gap by 3% on average."}, "notes": ["In a magnet one shift for all transitions is crude, and those within an ion's own shell, which colour many such crystals, are missing. r²SCAN+U misplaces the f levels of La, so the transitions from or to them are unreliable.", "The onsets share the error of HSE06's gap. In our tests on 44 magnetic insulators of 3d metals, HSE06 missed the measured gap, mostly an edge of absorption, by 0.7 eV on average, and was usually too wide.", "Coordinates of k are in the reciprocal axes of the conventional cell.", "The remaining notes are on the crystal's structure and ground state.", "The crystal's structure is within 0.1 Å of space group R-3.", "In our tests on oxides, the gap in r²SCAN with a U missed measured ones by 0.5 eV on average, and was about as often too wide as too narrow.", "r²SCAN+U can choose the wrong magnetic order, or give one to a crystal that really has none."], "caution": "The crystal's structure or ground state is in some doubt; see the notes after the results.", "values": {"refractive_index_at_long_wavelengths": 2.62, "electronic_permittivity": 6.86, "refractive_index_at_589_nm": 3.68, "refractive_index_at_589_nm_by_polarisation": {"at 53° from b": 3.57, "at 13° from c": 3.6, "at 28° from a": 3.87}, "birefringence_at_long_wavelengths": 0.035, "birefringence_at_589_nm": 0.292, "abbe_number": null, "onset_of_direct_absorption_at_1_per_μm_eV": 2.14, "onset_above_band_gap_eV": 1.04, "onset_of_direct_absorption_at_10_per_μm_eV": 2.2, "direct_absorption_at_589_nm_per_μm": 0.18, "efficiency_of_an_ideal_solar_cell_0.5_μm_thick_by_direct_absorption_percent": 8.4}, "structure": {"cell": {"a": 5.436, "b": 5.448, "c": 5.497, "alpha": 61.3, "beta": 61.51, "gamma": 62.11}, "sites": [["La", "2i", 0.2506, 0.2495, 0.2498], ["Mn", "1a", 0, 0, 0], ["Fe", "1h", 0.5, 0.5, 0.5], ["O", "2i", 0.1697, 0.77, 0.3081], ["O", "2i", 0.2391, 0.695, 0.8281], ["O", "2i", 0.3077, 0.1795, 0.7654]], "relaxed_in": "r²SCAN+U (U = 1.7 eV on Mn and 2.5 eV on Fe)", "starting_structure": "a calculated one from the Open Quantum Materials Database"}, "ground_state": {"method": "r²SCAN+U", "program": "dft", "energy_above_hull_meV_per_atom": 44, "magnetic_order": "ferromagnetic", "kind_of_order_is_decided_in_this_method": false}, "notes_on_the_results": {"notes": ["Every transition is moved up by 0.45 eV, which makes the least direct gap 2.10 eV, as in HSE06. The band gap in HSE06 is 1.10 eV, and without a phonon or the flip of a spin nothing is absorbed between the two.", "The transition across r²SCAN+U's least direct gap, at the zone-boundary point k = (0, 0.5, 0.5), is forbidden or nearly so: its Kane energy 2|p|²/m is under 0.01 eV. No transition at that point up to 3.0 eV higher has a mean Kane energy of 1 eV.", "The polarisations' onsets lie close together: their spread, from where one reaches 1 per μm to where all do, is 0.06 eV.", "Up to 9 eV, the mean ε₂, smoothed by 0.1 eV, has peaks of 11 at 2.4 eV and 5.0 at 6.4 eV.", "Light of 589 nm lies above the direct gap, so the index there is the real part of a complex one, which we haven't tested and which can change fast with the wavelength. The mean index doesn't rise from 656 nm to 486, where it is 3.15 and 2.56, so it has no Abbe number.", "Sunlight (AM1.5G) offers 44.2 mA/cm² above the band gap of 1.10 eV, of which a film 500 nm thick on a mirror, with no reflection at its front, absorbs 11.8 by direct transitions. With only the radiative loss of a perfect absorber with that gap, a film's efficiency would be 8.4%.", "The remaining notes are on the crystal's structure and ground state.", "Started from a learned potential's guess instead, DFT relaxes the crystal into another form, with space group C2/m and 12.24 Å³ per atom, which is 23 meV per atom lower, and which the energy above the hull doesn't count."]}, "run_times": {"this_property": ["HSE06 single point (10 atoms, 4×4×4 k-mesh, spin-polarised): 40 s on 16 vCPUs (AMD EPYC).", "r²SCAN+U single point with independent-particle optics (10 atoms, 384 k-points, 192-point k-mesh for the optics, 110 bands, k·p interpolation between the k-points, spin-polarised): 83 s on 16 vCPUs (AMD EPYC).", "r²SCAN+U single point with independent-particle optics (10 atoms, 384 k-points, 1 k-point for the optics, 49 empty bands, spin-polarised): 87 s on 16 vCPUs (AMD EPYC).", "Together these used 56 vCPU-minutes."]}}